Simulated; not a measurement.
{"formula": "Ba2Tb2Co4O11", "space_group": "P2", "property": "orbital make-up of the electronic states", "method": {"name": "r²SCAN+U (U = 2.3 eV on Co), with Löwdin's projections of the states", "program": "our DFT code", "known_error": "In our tests on eleven compounds of Cr to Ni, VASP's U, which acts on other orbitals than our DFT code's, gave the d states 1 to 9 points more of the valence edge, in one made the lowest empty state another band's, and moved the d states' centre up by up to 0.4 eV and the anion's p down by up to 0.6 in the five where those were compared, while another choice of orbitals often changes a share by 10 to 60% of itself."}, "notes": ["Our DFT code projects the states on free atoms' orbitals, made orthogonal by Löwdin's method, and our own script averages over energy, so counts and shares are approximate.", "A shell's centre is the mean energy of the middle 80% of its filled states, over all its element's atoms, and its marks are the means around their 10% and 90% points. Its count includes its share of the bonds, so a formally empty shell has one too.", "What a shell has below the lowest energy that is counted, as in the 2s bands of N, O and F, is left out, so its count can be short.", "Energies are from the Fermi level, and states are counted down to −12 eV, or −17 for Ba 5p. A shell may have gaps between its marks, so its centre is a mean and needn't be a level. Weight in a distant band can pull a mark far out, and the centre too.", "The U lowers the filled states of the shell that it acts on and raises the empty ones, so these figures depend on its size.", "Densities of states are of both spins, and are converged to about 5%, except beside narrow peaks and in dips. Those at the Fermi level are averaged over about 0.1 eV, so beside a steep edge they take in its tail.", "The rest of the states lies in shells that aren't named, such as most elements' outer s, or in no orbital, as between the atoms. Most metals' empty p shells aren't projected on, so their neighbours' counts and shares take in part of that weight.", "The empty d shell of Ba is projected on for the shares, and not for the counts.", "The d shells of Ba and Tb are wide enough to take in part of the neighbours' states, so their weight in the filled states and at the Fermi level can be too high.", "These states are calculated without spin–orbit coupling, which would split Ba 5p.", "The remaining notes are on the crystal's structure and ground state.", "Tb is calculated as trivalent, with its 4f electrons held in the core, so their moment and levels are left out. Its PAW file is pslibrary's, regenerated with an added f projector that was set by agreement with VASP.", "r²SCAN+U can choose the wrong magnetic order, or give one to a crystal that really has none.", "With a U, an order of the d orbitals can distort a crystal far more than it really does."], "caution": "The crystal's structure or ground state is in some doubt; see the notes after the results.", "structure": {"cell": {"a": 7.566, "b": 3.828, "c": 15.737, "beta": 90.6}, "sites": [["Ba", "2e", 0.0029, 0, 0.373], ["Ba", "2e", 0.0049, 0.9975, 0.1256], ["Tb", "2e", 0.4929, 0.9995, 0.387], ["Tb", "2e", 0.4976, 0.9978, 0.8859], ["Co", "2e", 0.2522, 0.4996, 0.5011], ["Co", "2e", 0.253, 0.4967, 0.0002], ["Co", "2e", 0.2557, 0.4984, 0.7497], ["Co", "2e", 0.2699, 0.4938, 0.25], ["O", "1a", 0, 0.4995, 0], ["O", "1b", 0, 0.5022, 0.5], ["O", "1c", 0.5, 0.4938, 0], ["O", "1d", 0.5, 0.4992, 0.5], ["O", "2e", 0.0038, 0.5025, 0.7506], ["O", "2e", 0.2756, 0.9968, 0.9988], ["O", "2e", 0.2757, 0.9992, 0.5016], ["O", "2e", 0.292, 0.4945, 0.3689], ["O", "2e", 0.2973, 0.497, 0.8664], ["O", "2e", 0.3038, 0.9985, 0.7532], ["O", "2e", 0.3047, 0.4975, 0.1334], ["O", "2e", 0.3133, 0.4989, 0.6371], ["O", "2e", 0.3223, 0.9995, 0.2515]], "relaxed_in": "r²SCAN+U (U = 2.3 eV on Co)", "starting_structure": "a measured one from the Crystallography Open Database"}, "values": {"filled_shells": {"Ba 5p": {"electrons_per_atom": 5.9, "centre_eV": -11.33, "lower_mark_eV": -11.7, "upper_mark_eV": -9.7}, "Tb 5d": {"electrons_per_atom": 1.2, "centre_eV": -3.55, "lower_mark_eV": -6.0, "upper_mark_eV": -1.5}, "Co 3d": {"electrons_per_atom": 7.0, "centre_eV": -3.9, "lower_mark_eV": -6.6, "upper_mark_eV": -0.9}, "O 2p": {"electrons_per_atom": 5.1, "centre_eV": -3.09, "lower_mark_eV": -5.8, "upper_mark_eV": -1.1}}, "states_at_the_fermi_level_per_eV_per_atom": 0.081, "mean_states_per_eV_per_atom_in_ranges_from_the_fermi_level": {"−1.5 to 0 eV": 0.59, "−0.3 to 0 eV": 0.075, "0 to 0.3 eV": 0.084, "0 to 1.5 eV": 0.14}, "shares_at_the_fermi_level_percent": {"O 2p": 53, "Co 3d": 38, "Tb 5d": 1, "the rest": 7}, "states_at_the_fermi_level_per_eV_per_atom_of_its_element": {"Ba 5d": 0.003, "Tb 5d": 0.007, "Co 3d": 0.15, "O 2p": 0.075}}, "ground_state": {"method": "r²SCAN+U", "program": "our DFT code", "energy_above_hull_meV_per_atom": 63, "magnetic_order_without_4f_moments": "ferrimagnetic"}, "notes_on_the_results": {"notes": ["Within 1.5 eV of the Fermi level the density of states, per eV and atom and averaged over about 0.1 eV, is highest (1.08) at −1.40 eV. Within 1.5 eV of the Fermi level it is lowest (0.074) at −0.15 eV.", "The remaining notes are on the crystal's structure and ground state.", "The crystal's structure is within 0.1 Å of space group P2/m.", "The crystal's relaxation began in space group Pmmm with 19 atoms in the primitive cell, and didn't keep that symmetry.", "The electrons with a U may settle in several states, and this is the lowest that a search found in this cell.", "The crystal comes out as a metal with its U, which suits insulators: a U favours moments, and an order of charges or orbitals that would open a gap can be missed."]}, "run_times": {"this_property": ["Our DFT code, r²SCAN+U single point with density of states, 2 runs (38 atoms, 135 k-points, 765-point k-mesh for the density of states, spin-polarised): 19 to 20 min each on 16 vCPUs (AMD EPYC).", "Of these, the runs added for the analysis of the shells (methods run: r²SCAN+U) used 5.0 vCPU-hours.", "Of these, the runs added for the analysis of the Fermi level (methods run: r²SCAN+U) used 5.2 vCPU-hours.", "A calculation may also rest on runs that weren't added for it."]}}